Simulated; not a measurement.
{"formula": "Sr2GdRuO6", "space_group": "P2_1/c", "property": "refractive index and optical absorption", "method": {"name": "r²SCAN by independent particles, moved to HSE06's gap, without excitons, local fields, phonons or spin–orbit coupling", "program": "dft", "known_error": "We have no test on magnets, and in our tests on 54 other crystals with direct gaps over 1.2 eV, it missed the refractive index measured below the gap by 3% on average."}, "notes": ["The onsets share the error of HSE06's gap. In our one test on a magnet of a 4d or 5d metal HSE06's gap was about 2 eV wider than the measured one, and in 44 magnetic insulators of 3d metals it missed by 0.7 eV on average.", "The remaining notes are on the crystal's structure and ground state.", "r²SCAN can choose the wrong magnetic order, or give one to a crystal that really has none."], "caution": "Some of these results are doubtful; see the notes after them.", "values": {"refractive_index_at_long_wavelengths": 2.23, "electronic_permittivity": 4.99, "refractive_index_at_589_nm": 2.38, "refractive_index_at_589_nm_by_polarisation": {"perpendicular to the bc plane": 2.36, "at 19° from c": 2.38, "at 19° from b": 2.39}, "birefringence_at_long_wavelengths": 0.012, "birefringence_at_589_nm": 0.026, "abbe_number": null, "onset_of_direct_absorption_at_1_per_μm_eV": 2.93, "onset_above_band_gap_eV": 0.57, "onset_of_direct_absorption_at_10_per_μm_eV": 3.07, "direct_absorption_at_589_nm_per_μm": 0, "efficiency_of_an_ideal_solar_cell_0.5_μm_thick_by_direct_absorption_percent": 5.5}, "structure": {"cell": {"a": 5.792, "b": 5.852, "c": 10.013, "beta": 124.9}, "sites": [["Sr", "4e", 0.2596, 0.0374, 0.7507], ["Gd", "2a", 0, 0, 0], ["Ru", "2d", 0.5, 0, 0.5], ["O", "4e", 0.1922, 0.0203, 0.2689], ["O", "4e", 0.2713, 0.6959, 0.0397], ["O", "4e", 0.3498, 0.23, 0.0422]], "relaxed_in": "r²SCAN", "starting_structure": "a calculated one from the Materials Project"}, "ground_state": {"method": "r²SCAN", "program": "dft", "energy_above_hull_meV_per_atom": 0, "magnetic_order": "antiferromagnetic"}, "notes_on_the_results": {"notes": ["Every transition is moved up by 1.28 eV, which makes the least direct gap 2.36 eV, as in HSE06. That is also its band gap.", "The transition across r²SCAN's least direct gap is forbidden or nearly so: its Kane energy 2|p|²/m is under 0.01 eV. The first transition at that point whose mean Kane energy is 1 eV or more lies 0.90 eV higher.", "Direct absorption that is under 1 per μm, but can still matter in a thick piece, begins at the least direct gap of 2.36 eV.", "Some polarisation reaches 1 per μm at 2.89 eV, and at 3.02 eV all of them do, a spread of 0.13 eV. The first polarisation lies at 16° from b and the last perpendicular to the ab plane, 86° apart.", "Up to 9 eV, the mean ε₂, smoothed, has peaks of 4.5 at 3.2 eV, 5.7 at 4.4 eV, 4.3 at 7.1 eV and 5.4 at 8.7 eV.", "The mean index rises by 0.1584 from 656 to 486 nm, for an Abbe number of 8.7, which doesn't count, since the crystal absorbs at or near those wavelengths.", "Sunlight (AM1.5G) offers 8.1 mA/cm² above the band gap of 2.36 eV, of which a film 500 nm thick on a mirror, with no reflection at its front, absorbs 3.0. With only the radiative loss of a perfect absorber with that gap, a film's efficiency would be 5.5%. That is as uncertain as the absorption near the edge.", "The shift exceeds the gap that it corrects, so the strength of the absorption near the edge is uncertain. Where that absorption is strong, the index is uncertain too, even at long wavelengths. In a magnet one shift for all transitions is crude, and those within an ion's own shell, which colour many such crystals, are missing. r²SCAN misplaces the f levels of Gd, so the transitions from or to them are unreliable.", "The remaining notes are on the crystal's structure and ground state.", "In rougher runs, whose k-points may differ, another magnetic order has nearly the lowest one's energy, and a gap in r²SCAN that is about 0.4 eV wider.", "Without a U, the gap in r²SCAN of a compound with moments on an open d shell can be several times too narrow.", "The ground state leaves out spin–orbit coupling, which is strong on Ru, and can change or remove the moments, and with them the order and any gap."]}, "run_times": {"this_property": ["HSE06 single point with band energies (40 atoms, 16 k-points, bands at 4 k-points, spin-polarised): 53 s on 32 vCPUs (AMD EPYC).", "r²SCAN single point with independent-particle optics, 2 runs (40 atoms, 80 k-points, spin-polarised): 2.4 min (1 k-point for the optics, 159 empty bands) and 88 min (227 empty bands) on 16 vCPUs (AMD EPYC).", "Together these used 25 vCPU-hours."]}}